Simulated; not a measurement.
{"formula": "KInH", "space_group": "R-3m", "property": "electric field gradients and quadrupole couplings", "method": {"name": "r²SCAN+rVV10", "program": "dft", "known_error": "In our tests on 74 crystals, 83 quadrupole couplings of various elements lay typically 10% from the measured ones, and within 25% four times in five, though small ones can be far off."}, "notes": ["The gradients are for atoms at rest. Vzz is the tensor's principal value of largest size. A coupling is the size of eQVzz/h, for the isotope's tabulated quadrupole moment Q (Stone, IAEA, INDC(NDS)-0833, 2021).", "Spin–orbit coupling is left out, which can move the gradients at and beside In. In our tests it moved some heavy elements' by next to nothing, and Bi's in Bi₂Se₃ by over half.", "Our tests had no ²H."], "caution": "Some of these results are doubtful; see the notes after them.", "values": {"sites": {"K": {"Vzz_1e21_V_per_m2": -0.45, "asymmetry": 0.0, "isotope": "39K", "quadrupole_coupling_size_MHz": 0.658, "highest_NQR_line_MHz": 0.329}, "In": {"Vzz_1e21_V_per_m2": 9.37, "asymmetry": 0.0, "Vzz_axis": "along c (towards a neighbouring H)", "isotope": "115In", "quadrupole_coupling_size_MHz": 175, "highest_NQR_line_MHz": 29.1}, "H": {"Vzz_1e21_V_per_m2": 0.52, "asymmetry": 0.0, "isotope": "2H", "quadrupole_coupling_size_MHz": 0.036, "highest_NQR_line_MHz": 0.027}}}, "structure": {"cell": {"a": 5.085, "c": 20.745}, "sites": [["K", "6c", 0, 0, 0.1002], ["In", "6c", 0, 0, 0.3234], ["H", "6c", 0, 0, 0.231]], "relaxed_in": "r²SCAN+rVV10", "starting_structure": "a guess, made by putting other elements into another crystal's structure, and relaxing or resizing it with learned potentials"}, "ground_state": {"method": "r²SCAN+rVV10", "program": "dft", "energy_above_hull_meV_per_atom": 0, "magnetic_order": "none"}, "notes_on_the_results": {"notes": ["By Löwdin's projections, In's p orbital along the axis of Vzz holds 0.66 electrons, and the two across it 0.84 each on average. These counts move charge from anions to cations, so they compare only between sites with like neighbours, and to about 0.03 electron. In our tests an imbalance of under 0.2 electron followed the gradient poorly.", "At K and H, a coarser mesh of k-points may change the gradient by up to a quarter, or by 0.04 × 10²¹ V/m² where it is small.", "The remaining notes are on the crystal's structure and ground state.", "The ground state's bands, in r²SCAN+rVV10, touch or overlap only slightly, and that functional can close a real gap."]}, "run_times": {"this_property": ["r²SCAN+rVV10 single point with electric field gradients, 2 runs (6 atoms): 7 s (2,560 k-points) and 8 s (1,323 k-points) on 16 vCPUs.", "r²SCAN+rVV10 single point (6 atoms, 675 k-points): 20 s on 4 vCPUs (Intel Xeon).", "Together these used 5.3 vCPU-minutes."]}}